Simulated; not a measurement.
{"title": "A matched pair for the selective deposition of TiN: TiBr₄, with aniline as the inhibitor, on TiN(100) and on Si₃N₄", "precursor": "TiBr₄ [titanium tetrabromide]", "inhibitor": "aniline", "series": ["Selective deposition: each precursor, after aniline, on two surfaces. The first is bare TiN(100), and the second is amorphous Si₃N₄ with 4.3 NH₂ and 4.3 NH per nm²"], "method": "Plane-wave PAW DFT, on periodic slabs. Learned potentials quenched any glass and proposed the poses and paths, and r²SCAN+rVV10 refined the lowest, so it gives the structures, bond lengths and charges. The other functionals' energies are single points on those structures, with hybrids only where the slab has a gap. A lower pose or path may exist, and only a few sorts of first reaction were searched. On a layer those were up to three sorts at what is left of the surface, and one attack on the inhibitor.", "known_errors": "Such calculations failed our test of whether they predict a measured selectivity. A kinetic rule, which we fixed beforehand, turned their energies into a call of growth on one surface, on the other, or with no selectivity. It was right for 22 of 50 published cases (44%), where always saying “no selectivity” is right for 25. Of the 25 selective cases it got 6 and had 3 backwards, and it called 9 of the other 25 selective. Where all the functionals agreed it was right for 19 of 38. On 24 further cases it got 11, as does that same guess. This tests the slabs, the energies and that rule together, and says nothing of any one energy's accuracy. The simpler comparisons of rates that are given here weren't tested themselves, and neither they nor the methods' agreement should be read as a forecast of whether or where a film grows. Each surface is one small, ideal patch, which is taken to stay as it is. A rate is that of the most reactive site that was found, however scarce, so a face with few such sites can seem as reactive as one with many. Steps, grain boundaries, dirt, later reactions, the precursor's decomposition in the gas and the growth of nuclei are left out, so a ratio of first steps' rates isn't a film's selectivity. This method's transition states missed our check against measurements: r²SCAN+rVV10 put 18 of 19, mostly of small molecules on silicon and metals, lower against the gas than experiments do, and was off by 0.38 eV on average (76% of their mean size, or 3.7 decades in a rate at 250 °C), and rev-vdW-DF2 by 0.30 eV (59%). A second check judged r²SCAN+rVV10's mean errors by pass marks that we fixed beforehand. Its measurements are mostly of small molecules, and its desorptions mostly of weakly bound ones, near 200 K. The 55 free-energy barriers to desorption from metals were 22% off, mostly too high, which passes, but is no better than guessing one value for all (rev-vdW-DF2 was 30% off, mostly too low, and misses). Without Au and Ag r²SCAN+rVV10's error is 32%, which would miss. The 31 on bare oxides and graphite were 18% off, which passes (rev-vdW-DF2 was 29% off, and misses). The 20 prefactors of desorption were 1.5 decades off, mostly too high, which only just passes, but is no better than guessing one value for all. The 16 free-energy barriers to a first reaction on metals were 26% off, mostly too low, which misses (rev-vdW-DF2 was 26% off, mostly too low, and misses). The 14 free-energy barriers to a layer's decomposition on metals were 51% off, mostly too high, which misses, and is no better than guessing one value for all (rev-vdW-DF2 was 50% off, and misses). The worst was four times too high, in a perfect layer that left its fragments no free site, and 3 more layers gave no value. The 10 chances that a precursor reacts at a collision were 4.2 decades off, too high in 8, which misses, and is no better than guessing one value for all (rev-vdW-DF2 was 4.0 decades off, too high in 8, and misses). About half of those references are our estimates from the dose that saturates a face, whereas the calculation is for its best site. The 12 chances that H₂ or CH₄ reacts at a collision with a metal were 1.6 decades off, too high in 12, which passes (rev-vdW-DF2 was 1.0 decades off, too high in 10, and passes). The 43 full layers' densities were 27% off, which misses. On metals the outcome was right for 42 of 43 molecules that react on heating, and 18 of 27 that leave whole, which misses. Another 5 of its slowest cases hadn't ended. No rate was checked for a precursor of Mo, Ru or Hf, on a native oxide, or for any precursor on a layer. The Si₃N₄ slab isn't in its lowest form. The values here count from the slab as it was prepared, unless they say otherwise.", "definitions": "Energies are electronic ones, in eV, with no zero-point term. A binding energy, a top and a reaction energy count from the surface and the molecule apart, and are negative where they lie lower. A reaction's top is its highest saddle, or what stands in for one, and its products may lie higher still. Its barrier is that top above the whole molecule's bound state, as it's given. No barrier was searched between that state and the gas or a path's start, so the desorption barrier is taken as the binding's size. A reaction's values are those of the site where its path was followed, and its product may lie lower at another. A table of the fastest reaction's rates takes each method's own fastest at each temperature. Where an earlier saddle is given, though, it does lie between the gas and the bound state, and the top is the highest after it. But on a layer each reaction's way in from the gas was followed too, and gives the top where it's the harder step. A star marks what is bound to the surface, and ·H a molecule or ligand that has taken up a hydrogen.", "rates": {"about": "Rates are by transition-state theory, from each named method's energies on r²SCAN+rVV10's structures, with a value for each temperature. The spread is the range of the methods' logarithms. rev-vdW-DF2 and optB88-vdW are close kin, so their agreement shows little. Gases are ideal, with their translation, rigid rotation, symmetry number and spin. Calculated vibrations are r²SCAN+rVV10's harmonic ones, of the whole molecule and of the surface's light atoms that it engages. A small imaginary one counts as real, and any under 50 cm⁻¹ is raised to that. Vibrations from the clean face are r²SCAN+rVV10's harmonic ones for the same sort of state without the inhibitor, so they leave out any entropy that crowding takes. Estimated vibrations come from a rule of ours, which turns a gas's rigid motions into soft vibrations and is fitted to calculated ones, so their prefactors are only typical ones. On 919 calculated states, most of them outside that fit, it misses the free energy's thermal part by 12% on average (about 13-fold in a rate at 280 °C), and by far more with bulky ligands, so it's shifted to match a like calculated state where there is one. Every site is taken to cover 0.2 nm², to match the calculated one, to ignore its neighbours and to trap each molecule that strikes it while it's empty. Desorption follows from that by detailed balance. Where an earlier saddle lies between the gas and the bound molecule, desorption has to cross that too. “At once” marks a constant over kT/h, about 10¹³ s⁻¹, where this theory fails and no spread is given. A reaction's rate is how fast an unreacted site is converted for good, if that were its only reaction. A product can fall back until its by-product leaves, or until a further step uses it up, which is assumed to take a second. Only the time that a site spends unreacted is counted, so a rate can exceed that step's. An H atom that splits off an arriving molecule on a metal is assumed not to return. The rate includes the wait for a molecule, so it can't exceed the collisions, and methods that all reach that limit may still differ on the barrier. Tunnelling, other conformers and a weakly bound molecule's free gliding are left out, so the spread isn't the whole error. These are single steps on an ideal face, and not rates of growth.", "celsius": [250, 400, 550], "pressures_Pa": {"precursor": 10, "inhibitor": 100}}, "surfaces": {"TiN(100)": {"is": "bare TiN(100)", "work_function_eV": {"r²SCAN+rVV10": 2.79}}, "Si₃N₄": {"is": "amorphous Si₃N₄ with 4.3 NH₂ and 4.3 NH per nm²", "note": "This is one patch of 1.2 nm² of one glass, whose sites differ from each other and from other patches'. Its top has tetrahedra that share an edge, which may be unusually reactive.", "slab's_band_edges_from_the_vacuum_eV": {"r²SCAN+rVV10": {"highest_filled": -4.53, "lowest_empty": -0.76}, "HSE06-D3(BJ)": {"highest_filled": -5.15, "lowest_empty": -0.75}}}}, "precursor_on_the_clean_surfaces": {"TiN(100)": {"cell": "1.16 nm², 104 atoms before the gas, 3×3 k-points and 510 eV", "whole_molecule": {"held_by": "1 bond between its Ti and the face's N and 4 bonds between its Br and the face's Ti", "shortest_distances_Å": {"its Ti to the face's N": 1.96, "its Br to the face's Ti": 2.66}, "its_most_stretched_bond": "Ti–Br, by 9%", "bader_charge_of_the_bound_molecule_e": -0.92, "binding_energy_eV": {"r²SCAN+rVV10": -4.35, "rev-vdW-DF2": -3.79, "optB88-vdW": -3.95, "spread": "0.56 eV (13%)"}, "vibrations": "calculated", "desorption": {"log10_prefactor_per_second_at_400_C": 18.0, "log10_rate_constant_per_second": {"r²SCAN+rVV10": [-22.5, -13.5, -7.7], "rev-vdW-DF2": [-17.1, -9.3, -4.3], "optB88-vdW": [-18.7, -10.5, -5.3], "spread": [5.4, 4.2, 3.4]}}}, "fastest_reaction_by_r²SCAN+rVV10_at_400_C": {"equation": "TiBr₄ → TiBr₃* + Br*", "doubts": ["Some of these results are doubtful; see the notes after them."], "sort": "scission of its Ti–Br bond", "lengths_at_its_top_Å": {"Ti–Br, parting": 3.96}, "bader_charge_of_the_gas's_atoms_at_its_end_e": -1.05, "reaction_energy_eV": {"r²SCAN+rVV10": -3.52, "rev-vdW-DF2": -2.87, "optB88-vdW": -3.08, "spread": "0.65 eV (18%)"}, "vibrations": "calculated", "log10_prefactor_per_second_at_400_C": 13.3, "notes_on_the_results": {"doubts": ["By r²SCAN+rVV10 at 400 °C its product mostly falls back, so its rate rests on the assumed further step, and would be higher if that is quicker."]}}}, "Si₃N₄": {"cell": "1.16 nm², 105 atoms before the gas, 1×1 k-points and 510 eV", "doubts": ["Some of these results are doubtful; see the notes after them."], "whole_molecule": {"held_by": "1 bond between its Ti and the face's N and 3 hydrogen bonds between its Br and the face's H", "shortest_distances_Å": {"its Ti to the face's N": 1.83, "its Br to the face's H": 2.37}, "its_most_stretched_bond": "Ti–Br, by 11%", "bader_charge_of_the_bound_molecule_e": -0.46, "binding_energy_eV": {"r²SCAN+rVV10": -1.78, "rev-vdW-DF2": -1.56, "optB88-vdW": -1.75, "HSE06-D3(BJ)": -2.26, "ωB97M-V": -1.95, "spread": "0.70 eV (39%)"}, "vibrations": "calculated", "desorption": {"log10_prefactor_per_second_at_400_C": 13.4, "log10_rate_constant_per_second": {"r²SCAN+rVV10": [1.6, 4.3, 6.0], "rev-vdW-DF2": [3.3, 5.6, 7.0], "optB88-vdW": [2.1, 5.2, 6.7], "HSE06-D3(BJ)": [-2.7, 1.8], "ωB97M-V": [-0.2, 2.8, 4.7]}}}, "fastest_reaction_by_r²SCAN+rVV10_at_400_C": {"equation": "N–H* + TiBr₄ → N–TiBr₃* + HBr", "doubts": ["Some of these results are doubtful; see the notes after them."], "sort": "exchange of its Br with the face's N–H", "lengths_at_its_top_Å": {"N–H, parting": 3.49, "Ti–Br, parting": 4.54, "Ti–N, forming": 1.83}, "earlier_saddle_on_the_way_to_the_bound_molecule_eV": {"r²SCAN+rVV10": -0.49, "rev-vdW-DF2": -0.44, "optB88-vdW": -0.59, "HSE06-D3(BJ)": -0.82, "ωB97M-V": -0.46, "spread": "0.38 eV (78%)"}, "reaction_energy_with_the_by_product_in_the_gas_eV": {"r²SCAN+rVV10": -0.32, "rev-vdW-DF2": -0.25, "optB88-vdW": -0.4, "HSE06-D3(BJ)": -0.68, "ωB97M-V": -0.53, "spread": "0.43 eV (134%)"}, "desorption_barrier_of_the_by_product_eV": {"r²SCAN+rVV10": 0.78, "rev-vdW-DF2": 0.72, "optB88-vdW": 0.75, "HSE06-D3(BJ)": 0.89, "ωB97M-V": 0.65, "spread": "0.24 eV (31%)"}, "vibrations": "calculated and estimated", "log10_prefactor_per_second_at_400_C": 13.6, "notes_on_the_results": {"doubts": ["Its saddle is very loose, or another motion's.", "The bound molecule, or a like form of it, lies on its path, past a saddle at -0.49 eV in r²SCAN+rVV10. That saddle counts in the rate from the gas and in desorption, though another way in might be lower. The top that is given is the highest after it, and its vibrations are estimated.", "At its path's end the HBr has given its proton to another atom, so its desorption energy includes its forming again."]}}, "notes_on_the_results": {"doubts": ["One of the face's protons moved to, or well towards, another atom under the bound molecule. The binding includes that, and no barrier to it was searched for."]}}}, "inhibitor_on_the_clean_surfaces": {"TiN(100)": {"cell": "1.16 nm², 104 atoms before the gas, 3×3 k-points and 510 eV", "whole_molecule": {"held_by": "1 bond between its N and the face's Ti", "shortest_distances_Å": {"its N to the face's Ti": 2.37}, "bader_charge_of_the_bound_molecule_e": -0.05, "binding_energy_eV": {"r²SCAN+rVV10": -1.35, "rev-vdW-DF2": -1.16, "optB88-vdW": -1.31, "spread": "0.19 eV (14%)"}, "vibrations": "calculated", "desorption": {"log10_prefactor_per_second_at_400_C": 17.4, "log10_rate_constant_per_second": {"r²SCAN+rVV10": [5.7, 8.3, 9.9], "rev-vdW-DF2": [7.5, 9.7, 11.1], "optB88-vdW": [6.0, 8.6, 10.2], "spread": [1.8, 1.4, 1.2]}}}, "fastest_reaction_by_r²SCAN+rVV10_at_400_C": {"equation": "aniline → NHPh* + H*, by N–H scission, with the H going to the face's N", "doubts": ["Some of these results are doubtful; see the notes after them."], "sort": "scission of its N–H bond at the face's N", "lengths_at_its_top_Å": {"N–H, parting": 1.37, "H–N, forming": 1.25}, "bader_charge_of_the_gas's_atoms_at_its_end_e": -0.31, "vibrations": "calculated and estimated", "log10_prefactor_per_second_at_400_C": 12.8, "notes_on_the_results": {"doubts": ["By r²SCAN+rVV10 at 400 °C its H could return within a second, so its rate holds only if that H is carried off."]}}, "other_reactions": [{"equation": "aniline → C₆H₆N* + H*, by C–H scission, on the face's metal atoms", "doubts": ["Some of these results are doubtful; see the notes after them."], "notes_on_the_results": {"doubts": ["Its reaction energy is that of a lower form of the product, to which no way was calculated."]}}, {"equation": "aniline → C₆H₆N* + H*, by C–H scission, with the H going to the face's N", "notes_on_the_results": {"doubts": ["At 400 °C its product mostly falls back."]}}]}, "Si₃N₄": {"cell": "1.16 nm², 105 atoms before the gas, 1×1 k-points and 510 eV", "whole_molecule": {"held_by": "1 hydrogen bond between its H and the face's N", "shortest_distances_Å": {"its H to the face's N": 2.11}, "bader_charge_of_the_bound_molecule_e": -0.02, "binding_energy_eV": {"r²SCAN+rVV10": -0.89, "rev-vdW-DF2": -0.82, "optB88-vdW": -0.97, "HSE06-D3(BJ)": -0.98, "ωB97M-V": -0.91, "spread": "0.16 eV (18%)"}, "vibrations": "calculated", "desorption": {"log10_prefactor_per_second_at_400_C": 16.9, "log10_rate_constant_per_second": {"r²SCAN+rVV10": [9.6, 11.3, 12.3], "rev-vdW-DF2": [10.3, 11.8, 12.7], "optB88-vdW": [8.8, 10.6, 11.7], "HSE06-D3(BJ)": [8.8, 10.6, 11.7], "ωB97M-V": [9.4, 11.1, 12.2], "spread": [1.5, 1.2, 1.0]}}}, "fastest_reaction_by_r²SCAN+rVV10_at_400_C": {"equation": "NH₂* + aniline → NHPh* + NH₃", "sort": "condensation of its N–H with the face's N–H group", "lengths_at_its_top_Å": {"N–H, parting": 1.7, "H–N, forming": 1.06, "Si–N, forming": 2.51}, "reaction_energy_with_the_by_product_in_the_gas_eV": {"r²SCAN+rVV10": -0.27, "rev-vdW-DF2": -0.25, "optB88-vdW": -0.33, "HSE06-D3(BJ)": -0.35, "ωB97M-V": -0.32, "spread": "0.10 eV (37%)"}, "desorption_barrier_of_the_by_product_eV": {"r²SCAN+rVV10": 0.51, "rev-vdW-DF2": 0.48, "optB88-vdW": 0.54, "HSE06-D3(BJ)": 0.51, "ωB97M-V": 0.5, "spread": "0.06 eV (12%)"}, "vibrations": "calculated and estimated", "log10_prefactor_per_second_at_400_C": 11.5}, "other_reactions": [{"equation": "aniline → NHPh* + H*, by N–H scission, opening one of the face's Si–N bonds", "notes_on_the_results": {"doubts": ["At 400 °C its product mostly falls back."]}}]}}, "inhibitor_layers": {"TiN(100)": {"form": "a layer of C₆H₆N from aniline, held by N–Ti bonds (aniline → C₆H₆N* + ½ H₂)", "doubts": ["Some of these results are doubtful; see the notes after them."], "molecules_in_the_cell": 8, "height_Å": 6.5, "bonds_to_the_face": {"N–Ti": {"for_each_molecule": 1.0, "mean_Å": 1.97}}, "share_of_the_face_hidden_from_above": 0.92, "widest_opening_from_above_Å": 0.9, "widest_opening_with_one_missing_Å": 2.0, "energy_of_adding_the_first_eV": {"r²SCAN+rVV10": -1.27, "rev-vdW-DF2": -0.99, "optB88-vdW": -1.19, "spread": "0.28 eV (22%)"}, "notes_on_the_results": {"doubts": ["The program warned of the cell with 4 molecules (density in vacuum).", "The program warned of the cell with 5 molecules (density in vacuum).", "The program warned of the cell with 6 molecules (density in vacuum).", "The program warned of the cell with 7 molecules (density in vacuum).", "The program warned of the cell with 8 molecules (density in vacuum).", "The program warned of the cell with 9 molecules (density in vacuum).", "The program warned of the layer with a hole (density in vacuum)."]}}, "Si₃N₄": {"no_layer": "No layer was built, since by r²SCAN+rVV10 the whole molecule leaves within a second even at 100 °C, and no reaction that was found would leave a lasting product within an hour at 1 kPa and up to 400 °C."}}, "precursor_on_a_full_layer": {"TiN(100)": {"cell": "1.78 nm², with 264 atoms in the slab and its layer, 2×2 k-points and a cutoff of 510 eV", "not_searched": ["The products of scission of its Ti–Br bond didn't keep their bonds as DFT relaxed them."], "whole_molecule": {"held_by": "no bond or hydrogen bond, going by distances", "shortest_distances_Å": {"its Br to an inhibitor's H": 3.0}, "bader_charge_of_the_bound_molecule_e": -0.24, "binding_energy_eV": {"r²SCAN+rVV10": -0.47, "rev-vdW-DF2": -0.4, "optB88-vdW": -0.57, "spread": "0.17 eV (36%)"}, "vibrations": "estimated", "desorption": {"log10_rate_constant_per_second": {"r²SCAN+rVV10": ["at once", "at once", "at once"], "rev-vdW-DF2": ["at once", "at once", "at once"], "optB88-vdW": [12.7, "at once", "at once"]}}}, "fastest_reaction_by_r²SCAN+rVV10_at_400_C": {"equation": "[C₆H₆N]* + TiBr₄ → Br* + [C₆H₆N]TiBr₃, where the inhibitor's group is in square brackets", "doubts": ["Some of these results are doubtful; see the notes after them."], "sort": "an attack at the N that anchors the inhibitor, with a ligand going to the face's Ti", "lengths_at_its_top_Å": {"Ti–Br, parting": 2.48, "Ti–N, forming": 3.42, "Br–Ti, forming": 3.15}, "reaction_energy_with_the_by_product_in_the_gas_eV": {"r²SCAN+rVV10": 0.11, "rev-vdW-DF2": 0.13, "optB88-vdW": 0.27, "spread": "0.16 eV (145%)"}, "vibrations": "estimated", "log10_prefactor_per_second_at_400_C": 12.0, "notes_on_the_results": {"doubts": ["The surface without what leaves was built afresh from the undisturbed layer, which gave a lower form than the search's own. No path to that form was searched.", "In that form its ligand is on a like atom near the one that its path reached.", "Other bonds changed too, or an inhibitor was pushed up, and the energies include that."]}}}}, "precursor_on_a_layer_with_one_molecule_missing": {"TiN(100)": {"cell": "1.78 nm², with 251 atoms in the slab and its layer, 2×2 k-points and a cutoff of 510 eV", "whole_molecule": {"held_by": "no bond or hydrogen bond, going by distances", "shortest_distances_Å": {"its Br to an inhibitor's H": 3.07}, "height_of_its_Ti_above_the_undisturbed_layer's_highest_heavy_atom_Å": 2.0, "bader_charge_of_the_bound_molecule_e": -0.28, "binding_energy_eV": {"r²SCAN+rVV10": -0.66, "rev-vdW-DF2": -0.54, "optB88-vdW": -0.76, "spread": "0.22 eV (33%)"}, "vibrations": "estimated", "desorption": {"log10_prefactor_per_second_at_400_C": 16.8, "log10_rate_constant_per_second": {"r²SCAN+rVV10": [11.8, 12.9, "at once"], "rev-vdW-DF2": [12.9, "at once", "at once"], "optB88-vdW": [10.8, 12.2, 13.0], "spread": [2.1, null, null]}}}}}, "comparison": {"about": "These are calculated steps on ideal slabs, and no forecast of whether or where a film grows, even where the methods agree. A rule that we built on such steps called 22 of 50 published cases of selective deposition rightly (44%), where always saying “no selectivity” gets 25. What follows comes from the same states as the rates above. The precursor's uptake is how often an empty site gains it for at least a second. Where the bound molecule stays that long, every collision is assumed to count, less any that a calculated saddle before that state turns back. Otherwise it's the collisions times the chance of its likeliest reaction that leaves its central atom there. It has a range where a product can fall back or carry that atom off, or where the whole molecule, if it ignored its neighbours, would fill most sites but leaves within a second, as the further step that uses that state up takes a second or no time. Where r²SCAN+rVV10 has a by-product leave within that second, its calculated exit is the further step, and gives no range. By our own criterion the inhibitor stays where a lone molecule takes the layer's form within 100 s at 100 Pa, and then can't return to the gas within a second. A form that loses an H to a metal, or an acidic one to a bare metallic nitride's N or a metal's adsorbed O (whose hop to the metal is assumed), stays instead unless it's over 0.2 eV uphill in free energy, with that H adsorbed or gone as H₂ at 0.1 Pa, and always where we lack the H's energy. The layer is then taken to be complete, unless heat removes one of its molecules, or takes one over the top of a scission on a metal (other than a β hydrogen's), within a second, which may only thin it, and the precursor then has no rate. Nor has it where a form that wouldn't last crosses such a top, or loses one of two fragments other than H, sooner than it returns to the gas. Otherwise, where no form stays the surface is taken to be clean, though a few molecules may still break there, and where only another form does, whose layer wasn't calculated, the precursor has no rate. A layer is full by our own cut-off on what a further molecule gains, and a missing molecule's site is as it was before the inhibitor came. Further bonds, cross-links and reactions of a molecule's leftover ligands are left out, and only a few sorts of loss were searched. A form that has given off a by-product is assumed not to return, though on a hydroxylated oxide it might, by taking a neighbouring OH's proton.", "the_inhibitor's_fate": {"TiN(100)": {"note": "These leave out its decomposition, which has no calculated rate.", "r²SCAN+rVV10": ["stays unless it decomposes", "stays unless it decomposes", "stays unless it decomposes"], "rev-vdW-DF2": ["stays unless it decomposes", "stays unless it decomposes", "stays but may not fill its layer"], "optB88-vdW": ["stays unless it decomposes", "stays unless it decomposes", "stays unless it decomposes"]}, "Si₃N₄": {"r²SCAN+rVV10": ["reacts too slowly to stay", "reacts too slowly to stay", "reacts too slowly to stay"], "rev-vdW-DF2": ["reacts too slowly to stay", "reacts too slowly to stay", "reacts too slowly to stay"], "optB88-vdW": ["reacts too slowly to stay", "reacts too slowly to stay", "reacts too slowly to stay"], "HSE06-D3(BJ)": ["reacts too slowly to stay", "reacts too slowly to stay", "reacts too slowly to stay"], "ωB97M-V": ["reacts too slowly to stay", "reacts too slowly to stay", "reacts too slowly to stay"]}}, "log10_of_the_precursor's_uptake_on_TiN(100)_over_that_on_Si₃N₄": {"without the inhibitor": {"r²SCAN+rVV10": [0.3, 1.1, 1.6], "rev-vdW-DF2": [0.7, 1.5, 2.0], "optB88-vdW": [0.0, 0.5, 1.1], "spread": [0.7, 1.0, 0.9]}}, "at_400_C": {"the inhibitor": "By r²SCAN+rVV10, on TiN(100) the inhibitor stays unless it decomposes, and on Si₃N₄ it reacts too slowly to stay. On TiN(100) the layer's form lasts only if the H that it loses is carried off. On TiN(100) no rate is given for the layer's loss by heat or NH₃. The film's own surface is like TiN(100), so in this model further doses of the inhibitor would fare on the film as they do there.", "without the inhibitor": "By r²SCAN+rVV10, on TiN(100) the precursor binds by 4.3 eV and stays, and is assumed to be taken up at every collision, which is an upper limit, as any barrier on its way in is left out. On Si₃N₄ the precursor is taken up by reacting (N–H* + TiBr₄ → N–TiBr₃* + HBr), at about 10^3 s⁻¹. On Si₃N₄ that reaction may have an easier way than the one that is given, so the rate may be too low. Its calculated uptake is at least tenfold faster on TiN(100) by r²SCAN+rVV10 and rev-vdW-DF2, but within tenfold on the two by optB88-vdW. It's over 1 s⁻¹ on both by all 3 methods."}}, "run_times": {"about": "Measured hours of all the calculations that this pair draws on, most of which other records share. A card is a GPU.", "programs": ["dft", "dft", "PET-MAD-S 1.6.0", "simple-dftd3 1.7"], "r²SCAN+rVV10": {"core_hours": 1166.85}, "rev-vdW-DF2": {"core_hours": 138.99}, "optB88-vdW": {"core_hours": 146.67}, "HSE06-D3(BJ)": {"core_hours": 4.25, "card_hours": 0.05}, "ωB97M-V": {"core_hours": 32.85, "card_hours": 0.09}, "searches, and other runs": {"core_hours": 559.98, "card_hours": 0.21}}}